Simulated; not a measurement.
{"material": "amorphous GeO₂ on monolayer WS₂", "family": "amorphous insulators on monolayer channels", "design": {"channel": "WS2", "host": "Ge", "guest": null, "share": 0.3, "nitrogen": 0}, "what": "one periodic stack of amorphous GeO₂ and monolayer WS₂, with two interfaces", "formula": "W12Ge42H8O88S24", "method": "A stack is periodic, with one perfect trigonal prismatic sheet of 12 formula units between the two faces of a film of the insulator. The film was melted and quenched alone by the learned potential PET-MAD, with every mass set to 25 u, and four hydrogens on each face, which extra anions balance (two H₂O in an oxide). Restraints kept it within 21 Å, the anions apart, and each hydrogen on an anion near its face. That potential, with D3's dispersion, laid the sheet on the film and set the stack's height. Then r²SCAN+rVV10 relaxed its atoms for up to about eight steps at Γ, and r²SCAN at one other k-point lined up the sheet and the film's middle by the potentials at their atoms. The insulator's edges are medians over 6 cells of the glass alone, which PET-MAD quenched and r²SCAN relaxed. They are from PBE0 with 1/ε∞ of exact exchange, in one snapshot of PET-MAD's zero-point and 300 K vibrations. The sheet is cut from the 2H crystal, as r²SCAN+rVV10 relaxes that. Its edges are the free sheet's in HSE06, each moved as spin–orbit coupling moves r²SCAN's. The code is our DFT code, but for the crystal, the spin–orbit shifts and the glass's ε∞, which are VASP's.", "check_against_measurements": {"summary": "This method failed its check, against 20 barriers for holes by photoemission on MoS₂ and WS₂ of one or more layers. A change of insulator was 1.31 eV off (root mean square), where 0.5 was allowed and predicting no change gives 1.28. The values were 1.0 eV off, and the worst, one each of TiO₂ and ZnO, 2.5 eV. Three changes of channel on silica were 0.95 eV off, against 0.57. Six conduction edges by internal photoemission were from 0.4 eV too low to 1.4 eV too high. These figures are from before hydrogen was tethered to the anions in the melt. The channel's gap, which the barrier for electrons subtracts, is unchecked, as are the density, the permittivity and the bonds.", "properties": {}}, "caveats": ["The barriers rest on the dipoles of the film's faces, which the potential and the assumed amount of hydrogen set, and the standard errors leave that out. The potential feels no long-range field, and nothing keeps a film unpolarised. So a stack's barriers are for the film's middle, between faces whose own can differ by 2 eV. An insulator that is grown on a sheet may meet it quite differently, and its screening of the sheet's gap isn't included.", "A stack has a gap if r²SCAN gives it over 0.3 eV at its one k-point. The others are averaged in, and the mean is unsound if they are the majority.", "By our own rule, a cell is partly crystallised if its cations' strongest Bragg peak is over half a perfect crystal's. Glassy ones have 0.15 to 0.4 of it, and some lie between.", "The hybrid's gaps of these glasses can miss those of real films by about 2 eV either way. Silica's is 9.9 eV against a measured 8.9 (Afanas'ev and Stesmans, 2000).", "The quick quench leaves defects in some films, such as molecules of water, or silicon with under four anions."], "this_stack": {"electron_barrier_ev": 0.949, "hole_barrier_ev": 3.606, "r2scan_gap_at_one_k_point_ev": 2.178}, "mean_of_all_stacks": {"electron_barrier_ev": 0.341, "hole_barrier_ev": 4.214, "percent_with_a_gap": 100.0}, "partly_crystallised": false, "strongest_bragg_peak_of_the_cations": 0.154, "closest_pair_across_without_hydrogen": {"atoms": "S–O", "angstrom": 2.93}, "hydrogens_on_no_anion": 0, "quench_ps": 15.0, "structure_from_learned_potential": {"lattice_angstrom": [[10.97, 0.0, 0.0], [-5.485, 9.5, 0.0], [0.0, 0.0, 28.364]], "sites_fractional": [["W", 0.1649, 0.6638, 0.0534], ["S", 0.8327, 0.3324, 0.9973], ["S", 0.8301, 0.3284, 0.107], ["W", 0.3308, 0.997, 0.0531], ["S", 0.9973, 0.6634, 0.9989], ["S", 0.9978, 0.6644, 0.1082], ["W", 0.1652, 0.1643, 0.0531], ["S", 0.8314, 0.8301, 0.9983], ["S", 0.8316, 0.8316, 0.1084], ["W", 0.3311, 0.4968, 0.0533], ["S", 0.9982, 0.1636, 0.9979], ["S", 0.9976, 0.1643, 0.108], ["W", 0.4985, 0.8306, 0.0533], ["S", 0.1653, 0.4985, 0.998], ["S", 0.1636, 0.4968, 0.1082], ["W", 0.4975, 0.3318, 0.053], ["S", 0.1644, 0.9966, 0.998], ["S", 0.1653, 0.9981, 0.1083], ["W", 0.6645, 0.6637, 0.0535], ["S", 0.3311, 0.331, 0.9978], ["S", 0.3316, 0.3306, 0.1084], ["W", 0.8314, 0.9972, 0.053], ["S", 0.498, 0.6638, 0.9983], ["S", 0.4979, 0.6643, 0.1085], ["W", 0.6655, 0.1639, 0.0516], ["S", 0.3322, 0.8305, 0.9989], ["S", 0.3318, 0.8315, 0.1084], ["W", 0.8305, 0.4968, 0.0532], ["S", 0.4968, 0.1648, 0.9979], ["S", 0.5004, 0.1646, 0.1066], ["W", 0.998, 0.8311, 0.0534], ["S", 0.6649, 0.4978, 0.9981], ["S", 0.6643, 0.4966, 0.1084], ["W", 0.9985, 0.3307, 0.0527], ["S", 0.6646, 0.9957, 0.9974], ["S", 0.6649, 0.9995, 0.1072], ["O", 0.3016, 0.4332, 0.6698], ["Ge", 0.4458, 0.0665, 0.3411], ["O", 0.2256, 0.0222, 0.7293], ["O", 0.6345, 0.439, 0.3921], ["Ge", 0.6373, 0.1375, 0.707], ["O", 0.1477, 0.4825, 0.7774], ["Ge", 0.1061, 0.3909, 0.8305], ["Ge", 0.5288, 0.0989, 0.8455], ["O", 0.177, 0.4444, 0.3716], ["O", 0.3674, 0.2617, 0.7878], ["Ge", 0.0389, 0.4586, 0.3473], ["Ge", 0.219, 0.6654, 0.7706], ["Ge", 0.4341, 0.2767, 0.2536], ["Ge", 0.7622, 0.21, 0.4906], ["O", 0.8032, 0.3714, 0.4666], ["O", 0.1455, 0.2179, 0.4346], ["O", 0.5766, 0.0917, 0.4923], ["Ge", 0.4659, 0.2994, 0.4052], ["Ge", 0.676, 0.3717, 0.7938], ["O", 0.5527, 0.6037, 0.5146], ["Ge", 0.1249, 0.1235, 0.2838], ["Ge", 0.0616, 0.9645, 0.7587], ["O", 0.7669, 0.2551, 0.2651], ["O", 0.9371, 0.9348, 0.4622], ["O", 0.8987, 0.6042, 0.8684], ["Ge", 0.9105, 0.5359, 0.4926], ["O", 0.9654, 0.2198, 0.8188], ["O", 0.646, 0.8541, 0.4516], ["O", 0.8804, 0.2956, 0.3568], ["O", 0.9969, 0.9194, 0.575], ["O", 0.9925, 0.702, 0.6339], ["O", 0.1674, 0.7637, 0.9124], ["Ge", 0.1885, 0.7928, 0.3822], ["Ge", 0.3037, 0.8594, 0.5867], ["Ge", 0.6329, 0.596, 0.3804], ["O", 0.5661, 0.4503, 0.2393], ["O", 0.9942, 0.0487, 0.2402], ["Ge", 0.3787, 0.1223, 0.7612], ["O", 0.3353, 0.5912, 0.5844], ["O", 0.6715, 0.8765, 0.7332], ["O", 0.2937, 0.8052, 0.4299], ["Ge", 0.8036, 0.9641, 0.4807], ["O", 0.9225, 0.5521, 0.7145], ["O", 0.9607, 0.786, 0.7738], ["O", 0.748, 0.6913, 0.5872], ["Ge", 0.0728, 0.6394, 0.8683], ["O", 0.4794, 0.0175, 0.9001], ["O", 0.8174, 0.5471, 0.2884], ["O", 0.6535, 0.1949, 0.6506], ["O", 0.8805, 0.5317, 0.5527], ["O", 0.8323, 0.3688, 0.7969], ["O", 0.4875, 0.9746, 0.7142], ["O", 0.1656, 0.9939, 0.2999], ["O", 0.6654, 0.0763, 0.8232], ["O", 0.7708, 0.2025, 0.5536], ["O", 0.4463, 0.7081, 0.6737], ["Ge", 0.0737, 0.6364, 0.6727], ["Ge", 0.1873, 0.2906, 0.3782], ["Ge", 0.2891, 0.5797, 0.6447], ["Ge", 0.5197, 0.6845, 0.4668], ["O", 0.0908, 0.8713, 0.3999], ["O", 0.4023, 0.7383, 0.7741], ["O", 0.2096, 0.0991, 0.5166], ["O", 0.6023, 0.0629, 0.3415], ["O", 0.855, 0.1369, 0.4644], ["O", 0.0592, 0.6173, 0.3695], ["O", 0.5295, 0.2235, 0.5721], ["O", 0.0736, 0.1741, 0.335], ["Ge", 0.8388, 0.6033, 0.6008], ["O", 0.4396, 0.2642, 0.6649], ["Ge", 0.8744, 0.4402, 0.2608], ["Ge", 0.169, 0.0548, 0.576], ["Ge", 0.6876, 0.5917, 0.2747], ["O", 0.2679, 0.9914, 0.6033], ["O", 0.1787, 0.1866, 0.613], ["O", 0.2297, 0.3482, 0.8517], ["Ge", 0.2561, 0.2493, 0.4836], ["Ge", 0.5828, 0.2983, 0.6276], ["Ge", 0.7675, 0.1623, 0.3168], ["O", 0.0374, 0.4824, 0.2857], ["O", 0.3569, 0.325, 0.3651], ["O", 0.9629, 0.0031, 0.7199], ["O", 0.077, 0.5635, 0.4783], ["O", 0.891, 0.4717, 0.2002], ["O", 0.7943, 0.1672, 0.7319], ["Ge", 0.8245, 0.8737, 0.5861], ["O", 0.4886, 0.9397, 0.5825], ["O", 0.7739, 0.7631, 0.2507], ["Ge", 0.3345, 0.3234, 0.6367], ["O", 0.7034, 0.5316, 0.7752], ["O", 0.2563, 0.3801, 0.518], ["O", 0.2729, 0.2708, 0.2601], ["O", 0.4283, 0.3106, 0.4637], ["O", 0.3654, 0.664, 0.491], ["O", 0.3112, 0.8882, 0.3374], ["O", 0.7781, 0.7108, 0.6952], ["Ge", 0.4931, 0.8153, 0.722], ["O", 0.57, 0.2319, 0.7463], ["O", 0.8746, 0.6572, 0.4663], ["O", 0.7985, 0.7453, 0.385], ["O", 0.2291, 0.8096, 0.5302], ["O", 0.5848, 0.2826, 0.8448], ["O", 0.2448, 0.7333, 0.6306], ["Ge", 0.2411, 0.7146, 0.4832], ["Ge", 0.7988, 0.8799, 0.6957], ["O", 0.4521, 0.4156, 0.5898], ["O", 0.4345, 0.1295, 0.3964], ["Ge", 0.5832, 0.1029, 0.5553], ["O", 0.7133, 0.9504, 0.2067], ["O", 0.7889, 0.9338, 0.6389], ["Ge", 0.4026, 0.5066, 0.5502], ["O", 0.5888, 0.5973, 0.3215], ["O", 0.095, 0.0511, 0.8132], ["O", 0.2944, 0.1471, 0.8851], ["Ge", 0.929, 0.799, 0.4282], ["O", 0.4785, 0.2001, 0.2999], ["O", 0.7217, 0.4653, 0.6366], ["O", 0.4971, 0.592, 0.4142], ["O", 0.795, 0.0206, 0.3039], ["O", 0.0744, 0.4805, 0.8759], ["O", 0.7608, 0.9328, 0.5407], ["O", 0.386, 0.0171, 0.8065], ["O", 0.1632, 0.7262, 0.8177], ["O", 0.1085, 0.4986, 0.6632], ["Ge", 0.8154, 0.2007, 0.7927], ["Ge", 0.8136, 0.94, 0.253], ["Ge", 0.2439, 0.2038, 0.8344], ["O", 0.1947, 0.7366, 0.7193], ["Ge", 0.8463, 0.6438, 0.7367], ["O", 0.4105, 0.1748, 0.2031], ["H", 0.4951, 0.1729, 0.1955], ["H", 0.7268, 0.0443, 0.2055], ["H", 0.1573, 0.9334, 0.2741], ["H", 0.9344, 0.5702, 0.1923], ["H", 0.8952, 0.6759, 0.8494], ["H", 0.2653, 0.8199, 0.9032], ["H", 0.2282, 0.0481, 0.8895], ["H", 0.4668, 0.0775, 0.9224]]}, "structure_after_r2scan": {"lattice_angstrom": [[10.97, 0.0, 0.0], [-5.485, 9.5, 0.0], [0.0, 0.0, 28.364]], "sites_fractional": [["W", 0.1705, 0.6452, 0.0516], ["S", 0.8379, 0.3131, 0.9955], ["S", 0.8365, 0.3097, 0.1062], ["W", 0.3363, 0.9778, 0.0514], ["S", 0.0019, 0.6434, 0.9969], ["S", 0.0035, 0.6455, 0.1068], ["W", 0.1709, 0.1457, 0.0515], ["S", 0.8371, 0.8115, 0.996], ["S", 0.8373, 0.8129, 0.1068], ["W", 0.3371, 0.4788, 0.0516], ["S", 0.0046, 0.1456, 0.9958], ["S", 0.0035, 0.1454, 0.1066], ["W", 0.5042, 0.8122, 0.0514], ["S", 0.1711, 0.4794, 0.996], ["S", 0.1698, 0.4781, 0.1068], ["W", 0.5035, 0.3134, 0.0516], ["S", 0.1703, 0.979, 0.9961], ["S", 0.1705, 0.9787, 0.1069], ["W", 0.6707, 0.6454, 0.0516], ["S", 0.3371, 0.3128, 0.9962], ["S", 0.3369, 0.3123, 0.1071], ["W", 0.8373, 0.9788, 0.051], ["S", 0.504, 0.6451, 0.9962], ["S", 0.5041, 0.6457, 0.107], ["W", 0.6716, 0.1452, 0.0504], ["S", 0.3376, 0.8114, 0.9965], ["S", 0.3375, 0.8121, 0.1069], ["W", 0.836, 0.4775, 0.0518], ["S", 0.5031, 0.1464, 0.9966], ["S", 0.5054, 0.1453, 0.1058], ["W", 0.0037, 0.8122, 0.0514], ["S", 0.6705, 0.4789, 0.9962], ["S", 0.6701, 0.4787, 0.1072], ["W", 0.004, 0.3121, 0.051], ["S", 0.6704, 0.9777, 0.9954], ["S", 0.671, 0.9798, 0.1059], ["O", 0.2996, 0.4372, 0.6716], ["Ge", 0.4404, 0.0601, 0.3433], ["O", 0.2309, 0.0445, 0.7239], ["O", 0.6286, 0.4319, 0.3942], ["Ge", 0.6457, 0.1535, 0.705], ["O", 0.1519, 0.5051, 0.7755], ["Ge", 0.1118, 0.4113, 0.8282], ["Ge", 0.5267, 0.1155, 0.8414], ["O", 0.1737, 0.4416, 0.3724], ["O", 0.3749, 0.2847, 0.7823], ["Ge", 0.0327, 0.4527, 0.3489], ["Ge", 0.221, 0.6881, 0.7705], ["Ge", 0.4275, 0.2677, 0.2557], ["Ge", 0.7601, 0.2123, 0.4899], ["O", 0.8024, 0.3749, 0.4668], ["O", 0.1419, 0.2223, 0.4378], ["O", 0.5743, 0.0962, 0.4932], ["Ge", 0.4599, 0.2923, 0.4071], ["Ge", 0.6823, 0.3909, 0.7919], ["O", 0.551, 0.6046, 0.5158], ["Ge", 0.1191, 0.117, 0.2871], ["Ge", 0.0684, 0.9847, 0.7545], ["O", 0.7612, 0.2442, 0.2679], ["O", 0.9329, 0.9359, 0.4605], ["O", 0.8924, 0.6012, 0.8688], ["Ge", 0.906, 0.5375, 0.4945], ["O", 0.9703, 0.2397, 0.8175], ["O", 0.6403, 0.8508, 0.451], ["O", 0.8762, 0.2891, 0.3595], ["O", 0.9937, 0.9242, 0.5766], ["O", 0.9956, 0.7093, 0.6319], ["O", 0.1597, 0.7825, 0.9114], ["Ge", 0.1829, 0.787, 0.3835], ["Ge", 0.3064, 0.8678, 0.5879], ["Ge", 0.6252, 0.5876, 0.3818], ["O", 0.5605, 0.4402, 0.2409], ["O", 0.9875, 0.0406, 0.2441], ["Ge", 0.3862, 0.1462, 0.755], ["O", 0.3377, 0.5958, 0.5866], ["O", 0.6743, 0.8891, 0.7329], ["O", 0.289, 0.8027, 0.4313], ["Ge", 0.7989, 0.9645, 0.4789], ["O", 0.9236, 0.5657, 0.7132], ["O", 0.9704, 0.8069, 0.7699], ["O", 0.7454, 0.6982, 0.5871], ["Ge", 0.0719, 0.6541, 0.868], ["O", 0.4683, 0.0241, 0.894], ["O", 0.809, 0.5354, 0.2912], ["O", 0.6622, 0.212, 0.6486], ["O", 0.869, 0.5293, 0.5541], ["O", 0.8382, 0.3875, 0.795], ["O", 0.4951, 0.99, 0.7097], ["O", 0.1619, 0.9892, 0.3038], ["O", 0.6666, 0.0946, 0.8205], ["O", 0.7729, 0.208, 0.5529], ["O", 0.4457, 0.7128, 0.6763], ["Ge", 0.0762, 0.6477, 0.6727], ["Ge", 0.183, 0.2879, 0.3803], ["Ge", 0.2899, 0.5856, 0.6468], ["Ge", 0.5149, 0.6819, 0.4676], ["O", 0.0853, 0.8659, 0.4009], ["O", 0.4049, 0.7641, 0.7745], ["O", 0.2056, 0.1004, 0.5186], ["O", 0.5973, 0.0574, 0.3453], ["O", 0.8477, 0.1363, 0.4623], ["O", 0.053, 0.6108, 0.3722], ["O", 0.5319, 0.2332, 0.5717], ["O", 0.0676, 0.1675, 0.3385], ["Ge", 0.8367, 0.6112, 0.6015], ["O", 0.4392, 0.2677, 0.666], ["Ge", 0.8659, 0.4292, 0.2626], ["Ge", 0.1663, 0.0585, 0.578], ["Ge", 0.6807, 0.5813, 0.2766], ["O", 0.2676, 0.9974, 0.6049], ["O", 0.1762, 0.1902, 0.6151], ["O", 0.2393, 0.3711, 0.8466], ["Ge", 0.2546, 0.2514, 0.4858], ["Ge", 0.5827, 0.3094, 0.6273], ["Ge", 0.7622, 0.1541, 0.32], ["O", 0.0306, 0.4755, 0.2875], ["O", 0.3515, 0.3195, 0.3674], ["O", 0.9659, 0.021, 0.7164], ["O", 0.0741, 0.566, 0.4823], ["O", 0.8772, 0.4559, 0.2019], ["O", 0.8012, 0.1826, 0.7306], ["Ge", 0.8209, 0.8804, 0.5855], ["O", 0.4914, 0.9494, 0.5843], ["O", 0.7692, 0.7544, 0.2544], ["Ge", 0.3315, 0.3264, 0.639], ["O", 0.7081, 0.5503, 0.7732], ["O", 0.2563, 0.3819, 0.5208], ["O", 0.2677, 0.2643, 0.2638], ["O", 0.4253, 0.3076, 0.4658], ["O", 0.362, 0.6634, 0.4925], ["O", 0.3067, 0.8812, 0.339], ["O", 0.7837, 0.7272, 0.6928], ["Ge", 0.4962, 0.8306, 0.7219], ["O", 0.5798, 0.2507, 0.743], ["O", 0.8706, 0.6601, 0.4691], ["O", 0.7914, 0.737, 0.3856], ["O", 0.2328, 0.8176, 0.5314], ["O", 0.5867, 0.3002, 0.8417], ["O", 0.2474, 0.7404, 0.6311], ["Ge", 0.2392, 0.7165, 0.4853], ["Ge", 0.8006, 0.8947, 0.6943], ["O", 0.4513, 0.4177, 0.5924], ["O", 0.425, 0.1212, 0.3985], ["Ge", 0.5854, 0.1115, 0.5561], ["O", 0.7046, 0.9373, 0.2107], ["O", 0.7834, 0.9432, 0.6372], ["Ge", 0.4031, 0.5095, 0.5524], ["O", 0.5796, 0.5855, 0.323], ["O", 0.1018, 0.0737, 0.8084], ["O", 0.3049, 0.1716, 0.8797], ["Ge", 0.9231, 0.7959, 0.4284], ["O", 0.4751, 0.1958, 0.3029], ["O", 0.7168, 0.4775, 0.6382], ["O", 0.4907, 0.5858, 0.4159], ["O", 0.7884, 0.0111, 0.3078], ["O", 0.082, 0.4995, 0.8743], ["O", 0.7592, 0.938, 0.5392], ["O", 0.3889, 0.038, 0.8003], ["O", 0.1629, 0.7454, 0.8178], ["O", 0.1103, 0.5084, 0.6654], ["Ge", 0.8196, 0.2186, 0.7914], ["Ge", 0.8069, 0.9307, 0.2566], ["Ge", 0.252, 0.2259, 0.8293], ["O", 0.195, 0.7554, 0.7186], ["Ge", 0.8518, 0.6621, 0.7353], ["O", 0.3964, 0.1604, 0.2063], ["H", 0.4805, 0.1664, 0.1933], ["H", 0.718, 0.0309, 0.2074], ["H", 0.1572, 0.9302, 0.2778], ["H", 0.9296, 0.5537, 0.1928], ["H", 0.8788, 0.6813, 0.8729], ["H", 0.2575, 0.8422, 0.9022], ["H", 0.2364, 0.0748, 0.8868], ["H", 0.4793, 0.085, 0.9206]]}, "definitions": "The barrier for holes is the channel's valence edge less the insulator's, and that for electrons is the insulator's conduction edge less the channel's. By our own rule, the glass's valence edge passes over one filled level for every 20 anions, which in oxides usually puts it 0.2 to 0.7 eV under the highest, and with nitrogen can put it further. Its conduction edge passes over up to as many empty levels that are spread over fewer than ten atoms.", "run_times": ["r²SCAN and HSE06 on the channel in our DFT code, 2 runs (3 to 12 atoms): 22 to 28 s each on 16 vCPUs (AMD EPYC, Intel Xeon).", "melt, quench and vibrations of the glass with PET-MAD, 6 runs (114 atoms): 2,234 to 2,953 s each on 4 vCPUs (AMD EPYC).", "r²SCAN relaxation of the glass in our DFT code, 6 runs (114 atoms): 148 to 634 s each on 16 vCPUs (AMD EPYC, Intel Xeon).", "levels of the glass in our DFT code, once with HSE06 and twice with dielectric-dependent PBE0, 6 runs (114 atoms): 408 to 4,064 s each on 16 vCPUs (AMD EPYC, Intel Xeon).", "melt and quench of the film with PET-MAD, 16 runs (138 atoms): 2,166 to 3,931 s each on 4 vCPUs (AMD EPYC).", "relaxation of the sheet on the film with PET-MAD and D3, 16 runs (174 atoms): 243 to 944 s each on 4 vCPUs (AMD EPYC, Intel Xeon).", "r²SCAN+rVV10 relaxation of the stack in our DFT code, 16 runs (174 atoms): 64 to 378 s each on 16 vCPUs (AMD EPYC, Intel Xeon)."]}